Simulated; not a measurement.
{"formula": "InPuO4", "space_group": "Cmmm", "property": "magnetic ground state among collinear orders", "method": {"name": "r²SCAN+U (U = 1 eV on Pu)", "program": "dft", "known_error": "Our tests don't give its error for the magnetic order of a compound of Np or Pu, and it can choose the wrong order, or give one to a crystal that really has none."}, "notes": ["The moments are spins alone, and a site's is that within a sphere whose radius is about 0.4 of its atom's shortest bond.", "A label such as O1 counts that element's sites, in the structure's order.", "The values with spin–orbit coupling rest on a further run, with no atom moved and the spins started along c. All the others leave it out. A small change in an actinide's spin doesn't show that the coupling matters little.", "The moments on plutonium are the spins alone, without the orbital moment, which opposes the spin and is usually as large or larger. The real moments on plutonium, and their order, may be quite different, or they may vanish."], "caution": "Some of these results are doubtful; see the notes after them.", "values": {"magnetic_order": "antiferromagnetic", "kind_of_order_is_decided_in_this_method": true, "net_moment_μB_per_formula_unit": 0.0, "site_moments_μB": {"Pu": [2.77, -2.77], "O1": [0.07, -0.07], "O2": [0.05, -0.05]}, "with_spin_orbit": {"sizes_of_spin_moments_μB": {"Pu": 2.59}}, "without_it_on_the_same_k_points": {"sizes_of_spin_moments_μB": {"Pu": 2.77}}, "list_of_orders": [{"order": "the ground state's order (spins opposed in none of the Pu–Pu pairs at 3.47 Å, none at 4.83 Å, all at 4.90 Å and all at 6.84 Å)", "energy_meV_per_magnetic_atom": -4.7}, {"order": "spins opposed in none of the Pu–Pu pairs at 3.47 Å, half at 4.83 Å, half at 4.90 Å and all at 6.84 Å", "energy_meV_per_magnetic_atom": -4.6}, {"order": "spins opposed in none of the Pu–Pu pairs at 3.47 Å, all at 4.83 Å, none at 4.90 Å and all at 6.84 Å", "energy_meV_per_magnetic_atom": -4.2}, {"order": "parallel spins", "energy_meV_per_magnetic_atom": 0}, {"order": "spins opposed in all of the Pu–Pu pairs at 3.47 Å, all at 4.83 Å, none at 4.90 Å and all at 6.84 Å", "energy_meV_per_magnetic_atom": 9.4}]}, "structure": {"cell": {"a": 6.84, "b": 6.922, "c": 3.472}, "sites": [["In", "2a", 0, 0, 0], ["Pu", "2c", 0.5, 0, 0.5], ["O", "4h", 0.1975, 0, 0.5], ["O", "4i", 0, 0.309, 0]], "relaxed_in": "r²SCAN+U (U = 1 eV on Pu)", "starting_structure": "a calculated one from the Alexandria database"}, "ground_state": {"method": "r²SCAN+U", "program": "dft", "energy_above_hull_meV_per_atom": 93}, "notes_on_the_results": {"notes": ["By their coarse meshes of k-points, the list's energies can be several meV off.", "Spins are parallel out to 3.47 Å, and opposed in half of the Pu–Pu pairs at 4.87 Å and in half at 5.98 Å. The spins form alternating (110) layers, 4.9 Å apart.", "This is the lowest state found from 12 collinear starts. The list's distances and energies, per Pu, are from rougher runs with fewer k-points, on the structure relaxed from parallel spins. With the full k-points, and relaxed only where that promised a gain, this state lies 4.7 meV per Pu below parallel spins. Relaxing this order promised next to no gain, so its structure is the one to which the parallel start relaxed. The list leaves out further states, from +0.3 up.", "An order of the f orbitals strains the crystal by up to 0.7% and shifts atoms by up to 0.02 Å, which is averaged out in the structure that is given.", "The electrons with a U may settle in several states, and this is the lowest that a search found in this cell. The orbitals with a U have less symmetry than the starting structure, and the atoms were free to follow. A run that starts from free atoms' orbitals, with high parallel spins, ends instead in another insulating state. That lies 27 meV per atom above the lowest state that a search of the orbitals finds, with both on a starting guess that a learned potential had relaxed and DFT hadn't."]}}